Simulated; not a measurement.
{"formula": "Zn4B6O13", "space_group": "I-43m", "property": "surface energy and band edges", "of": {"face": "(1 1 0)", "termination": "half a plane of B, with 2 O at 0.29 Å beneath it as cut"}, "method": {"name": "r²SCAN on a slab, with HSE06 for the band edges that are marked so", "program": "dft", "known_error": "In our tests on ten faces, ionisation energies were on average 0.4 eV off in HSE06 and 0.8 in r²SCAN, and up to 1.1 and 1.7 too low (MgO), and seven faces' affinities 0.3 and 0.4 eV off on average, and up to 0.9 and 1.2; the surface energy is untested."}, "notes": ["The cut parts groups that share a corner in the crystal, and leaves the bridging O on only one of them. Such a face may bond again in a way that wasn't found, and lie much lower.", "The band edges are the crystal's own, and leave out the face's states in the gap.", "The cut leaves half of one plane on each side, and a face that ends in a whole plane can have very different values.", "The cut breaks 10.2 B–O (1.47 Å) and 10.2 Zn–O (1.96 Å) bonds per nm², for the two new faces together.", "The slab is bare and stoichiometric. A learned potential (PET-OMat) chose its cut and starting positions, from which r²SCAN relaxed it, with its middle held. A reconstruction may have been missed.", "The remaining notes are on the crystal's structure and ground state.", "The gap in r²SCAN is typically 20 to 30% too narrow, by our tests."], "caution": "Some of these results are doubtful; see the notes after them.", "values": {"surface_energy_J_per_m2": 1.41, "ionisation_energy_eV": 7.85, "electron_affinity_eV": 3.74, "ionisation_energy_hse06_eV": 8.75, "electron_affinity_hse06_eV": 3.27, "gap_at_face_eV": 3.67, "filled_surface_states_above_valence_top_eV": 0.43, "tensile_surface_stress_averaged_over_directions_N_per_m": -0.7, "outer_atoms_move_out_from_slab_middle_A": {"B": -0.43}}, "structure": {"cell": {"a": 7.462}, "sites": [["Zn", "8c", 0.1527, 0.1527, 0.1527], ["B", "12d", 0.25, 0.5, 0], ["O", "2a", 0, 0, 0], ["O", "24g", 0.14, 0.14, 0.4151]], "relaxed_in": "r²SCAN", "starting_structure": "a measured one from the Crystallography Open Database", "slab": {"atoms": 69, "thickness_A": 15.8, "surface_cell": {"a": 6.46, "b": 6.46, "gamma": 109.5}}}, "ground_state": {"method": "r²SCAN", "program": "dft", "energy_above_hull_meV_per_atom": 0, "magnetic_order": "none"}, "notes_on_the_results": {"notes": ["Relaxing forms new B–O bonds of 1.42 Å in place of severed ones.", "It moves B atoms by up to 1.8 Å, so the values are of a face that has rearranged, and may no longer end as it was cut.", "Another cut of this face gives 1.25 J/m², as the mean of its two sides."]}, "run_times": {"this_property": ["The learned potential PET-OMat, first guess at the structure, which DFT may not use (23 atoms): 10 s on 4 vCPUs (Intel Xeon).", "The learned potential PET-OMat, screening and relaxations of candidate slabs, 6 runs: from 92 s (at most 128 atoms, 1 face) to 5.0 min (at most 128 atoms, 5 faces) on 16 vCPUs, summing to 17 min.", "r²SCAN single point, 25 runs: from 12 s (92 atoms, 2 k-points, cell with vacuum) to 12 min (184 atoms, 40 k-points, cell with vacuum) on 16 vCPUs (AMD EPYC), summing to 63 min.", "r²SCAN single point, 7 runs: from 11 s (23 atoms, 48 k-points) to 43 s (46 atoms, 40 k-points) on 4 vCPUs (AMD EPYC), summing to 2.3 min.", "r²SCAN relaxation in a fixed cell, 4 runs (cell with vacuum): from 21 s (46 atoms, 9 k-points, 7 steps) to 98 s (92 atoms, 6 k-points, 14 steps) on 16 vCPUs (AMD EPYC), summing to 3.9 min.", "r²SCAN single point with band energies, 2 runs (cell with vacuum): 45 s (69 atoms, 16 k-points, bands at 20 k-points) and 2.2 min (138 atoms, 8 k-points, bands at 17 k-points) on 16 vCPUs (AMD EPYC).", "r²SCAN single point with band energies, 2 runs (23 atoms, bands at 1 k-point): 6 s (3×3×3 k-mesh) and 7 s (32 k-points) on 4 vCPUs (AMD EPYC).", "HSE06 single point with band energies (23 atoms, 3×3×3 k-mesh, bands at 1 k-point): 11 s on 16 vCPUs (AMD EPYC).", "HSE06 single point, 2 runs (cell with vacuum): 27 s (46 atoms, 4 k-points) and 49 s (92 atoms, 2 k-points) on 16 vCPUs (AMD EPYC).", "Together these used 24 vCPU-hours.", "These runs were for 8 cuts of its faces together."]}}